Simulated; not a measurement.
{"formula": "ZnSnAs2", "space_group": "I-42d", "property": "an insulator's quasiparticle gap, as photoemission measures it", "method": {"name": "G₀W₀, starting from the crystal as relaxed in r²SCAN+rVV10", "program": "dft", "settings": {"start": "HSE06"}, "as_run": ["G₀W₀ from HSE06, by the DFT code, on the structure that r²SCAN+rVV10 relaxed in the DFT code, with the screening's full dependence on frequency and without spin–orbit coupling or phonons."], "by_quantity": ["band gap, least direct gap: G₀W₀ from HSE06"], "in_general": "One step of many-body perturbation theory corrects a starting functional's band edges for screened exchange and correlation. Excitons, phonons and spin–orbit coupling, which usually lower absorption edges, are left out. Started from r²SCAN it averaged 0.1 eV above 24 simple solids' measured gaps, and started from HSE06 0.3, scattering by 0.2. From r²SCAN, shallow filled d levels left gaps too narrow, by 1.4 eV in CuCl and 0.5 in ZnO, probably partly because our basis is incomplete. The DFT code calculates the quasiparticle levels. Our own scripts extrapolate them in plane waves and k-points, interpolate the corrections onto the crystal's denser bands, and for heavy atoms may estimate spin–orbit coupling from its effect in r²SCAN."}, "notes": ["G₀W₀ from HSE06, by the DFT code, on the structure that r²SCAN+rVV10 relaxed in the DFT code, with the screening's full dependence on frequency and without spin–orbit coupling or phonons."], "structure": {"cell": {"a": 5.84, "c": 11.715}, "sites": [["Zn", "4a", 0, 0, 0], ["Sn", "4b", 0, 0, 0.5], ["As", "8d", 0.2262, 0.25, 0.125]], "relaxed_in": "r²SCAN+rVV10", "starting_structure": "a measured one from the Crystallography Open Database"}, "values": {"band_gap_by_G₀W₀_from_HSE06_in_eV": 0.9, "least_direct_gap_by_G₀W₀_from_HSE06_in_eV": 0.9, "excess_of_the_least_direct_gap_over_the_band_gap_by_G₀W₀_from_HSE06_in_eV": 0}, "notes_on_the_results": {"notes": ["Band gap by G₀W₀: 0.90 eV, direct, at Γ.", "In HSE06, G₀W₀'s two edge states lie 0.76 eV apart. With bare exact exchange in place of HSE06's exchange and correlation they would lie 5.4 eV apart, so screening takes back 4.5 eV. The quasiparticles' weights Z are 0.77 at the top and 0.78 at the bottom.", "Convergence: 75 k-points, with the screening and the empty bands cut off at 100 eV, give an unconverged 0.97 eV. Extrapolating the mesh, from 32 and 75 points, changes that by +0.05 eV. Extrapolating the basis, by runs with harder PAW files and cutoffs of up to 260 eV on a coarser mesh, and by a remainder that is fitted to higher cutoffs in small cells, changes it by −0.12 eV. The numerical error is about ±0.07 eV, mostly from the basis.", "Spin–orbit coupling narrows r²SCAN's gap by 0.10 eV."], "on_the_method": {"caveats": ["The numerical error is about ±0.07 eV, mostly from the basis."], "uncertainty_of_the_calculation": {"band gap": "0.07 eV"}}}, "run_times": {"this_calculation": ["HSE06 ground state for G₀W₀, with its SCF unconverged (8 atoms, 32 k-points): 52 s on 4 vCPUs (Intel Xeon).", "G₀W₀@HSE06 quasiparticle energies with their ground state, 2 runs (8 atoms, 510 bands, 100 eV screening cutoff): 2.9 min (4 k-points) and 49 min (32 k-points) on 4 vCPUs.", "G₀W₀@HSE06 quasiparticle energies with their ground state, 4 runs (8 atoms): from 4.3 min (4 k-points, 560 bands, 105 eV screening cutoff) to 22 min (75 k-points, 510 bands, 100 eV screening cutoff) on 16 vCPUs, summing to 53 min.", "r²SCAN+rVV10 single point with band energies (8 atoms, 147 k-points, bands at 11 k-points): 17 s on 4 vCPUs (Intel Xeon).", "r²SCAN single point, 2 runs (8 atoms): 10 s (75 k-points) and 15 s (200 k-points) on 4 vCPUs (Intel Xeon).", "r²SCAN single point with band energies, 5 runs (8 atoms): from 8 s (147 k-points, bands at 1 k-point) to 28 s (147 k-points, bands at 70 k-points) on 4 vCPUs (Intel Xeon), summing to 67 s.", "r²SCAN+SOC single point with band energies (8 atoms, 75 k-points, with a search for the band edges over many further k-points): 2.2 min on 16 vCPUs (Intel Xeon).", "r²SCAN+SOC single point with band energies (8 atoms, 75 k-points, bands at 6 k-points): 47 s on 4 vCPUs (Intel Xeon).", "Together these used 18 vCPU-hours."]}}